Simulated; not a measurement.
{"series": "Hyperfine couplings: single H atoms in oxygen vacancies in amorphous In–Ga–Zn oxides with In:Ga = 2:1", "what_changes": "Zn's share of the cations, and the rate of cooling where the members' names differ in it", "about": "These values are gathered from the members' own records, and the series may have further members that aren't given here. A pair of members is compared in the methods that have both. The methods disagree on it if two put it in opposite orders, each by more than any stated margin, and it's otherwise too close to tell if one is within that margin. Signs are counted likewise. A percentage is null where the mean size is within the margin. Agreement between methods doesn't show that they're right.", "quantities": [{"quantity": "the mean over a film of the standard deviation of the whole ESR pattern at charge 0 (with one electron trapped on metals), in mT", "methods_and_checks": ["Plane-wave PAW DFT in VASP 6.6.1, with the potentials In_d, Ga_d_GW, Zn, O and H, at 450 eV, in a periodic amorphous cell of about 72 metal atoms, made self-consistent at the one k-point (¼, ¼, ¼). Each run begins with a rough one in PBEsol, which in a charged cell gives a BRMIX warning, as it starts from neutral atoms. Every run is a single point at a structure that r²SCAN relaxed in our DFT code, in a cell that a learned potential had quenched. A defect's structure is a minimum from a search about one site. It needn't be the lowest there, nor its charge the stable one. The cell has one defect for about 100 O, and a uniform background cancels any charge. Its O are matched to the perfect film's by the least movement, which also names any vacant site, and a distance from the defect is from the nearest of that site and its H. r²SCAN and LAK are meta-GGAs, and HSE06 is a screened hybrid. A hyperfine coupling, as ESR or ENDOR sees it, is between the cell's one unpaired electron and a nucleus, with the atoms at rest, scalar relativity and no spin–orbit coupling. It has an isotropic (Fermi contact) part and a dipolar one, and its principal values include both. The core's polarisation is included for O, and left out for the metals. The nuclear g-factors are 5.586 for ¹H, −0.758 for ¹⁷O, 1.231 for ¹¹⁵In, 1.344 for ⁶⁹Ga and 0.350 for ⁶⁷Zn, from PySCF's table. An atom's spin is that within its own sphere, so the atoms' spins add up to less than one, and H's small sphere holds only about 37% of a neutral H atom's. The spread is the share of the atoms over which the spin lies, by the participation ratio of their spins' sizes. The pattern's standard deviation is that in field of all the ESR lines together, resolved splittings included, from the couplings of all the cell's In, Ga and H, taken as those isotopes, over all directions, at a g of 2 and in a much greater field. It isn't one line's width, and where one nucleus gives most of it, ESR may see separate lines. In, Ga and Zn count as bonded to O within 2.65, 2.35 and 2.5 Å, and to H within 2.45, 2.2 and 2.25, and H to O within 1.3. Such a form is almost never the stable one, and many sites have none. Of about 2,100, 99% lay over the mean of the two neighbouring charges in HSE06, and a neutral H atom by 1.7 to 3.2 eV. In eight small radicals in r²SCAN, each element's largest principal values were on average within 3% of those of PySCF with all electrons. In another, whose spin lies in a p orbital of O, r²SCAN's isotropic part there was 50% too large, and HSE06's 4%. At a Zn with spin in its d shell, the core's term that is left out can exceed the isotropic coupling. In six defects' cells in r²SCAN, four k-points moved the largest isotropic coupling by at most 3%, though in three the gap closed, so a larger cell, which wasn't tried, might not hold the electron so. LAK's and HSE06's values are at r²SCAN's structure, and would differ at their own. No second code has repeated a film. Against the largest principal values at ten nuclei, of interstitial Zn in ZnSe, H in CaF₂, muonium in MgO and the radicals ZnH, GaO and InO, HSE06's median miss was 5%, with eight within 30%, which passes our bars of 15% and three quarters. r²SCAN's was 5%, and LAK's 6%. But the only Ga and In among them, in GaO and InO, were 46 and 68% too small in HSE06, 30 and 44% in r²SCAN, and 10 and 12% in LAK. We found no measured coupling of a vacancy, or in a film. Sites with no such form, which can be most of them, give no value. Two sites that lead to one form count once, and a quantity is over those that have it in all its methods. The methods share their atoms, so they can agree on a difference that is only the sample's scatter."], "members": [{"member": "In:Ga:Zn = 2:1:0, cooled at 10 K/ps", "note": "Over 6 values, with a standard error of about 69.5. In 4, the form is shallow in r²SCAN, and may ionise in a larger cell. In 3, the form lies over another that a wider search found at its site. In 1, the form relaxes to another structure in HSE06. In 1, the form is a separate and much higher structure.", "r²SCAN": 373.7, "LAK": 386.2, "HSE06": 394.5}, {"member": "In:Ga:Zn = 2:1:1, cooled at 10 K/ps", "note": "Over 12 values, with a standard error of about 62.7. In 4, the form lies over another that a wider search found at its site. In 6, the form is shallow in r²SCAN, and may ionise in a larger cell. In 1, the form is a separate and much higher structure. In 1, the form relaxes to another structure in HSE06, and ionises.", "r²SCAN": 265.5, "LAK": 272.0, "HSE06": 279.8}, {"member": "In:Ga:Zn = 4:2:3, cooled at 10 K/ps", "note": "Over 12 values, with a standard error of about 60.7. In 9, the form is shallow in r²SCAN, and may ionise in a larger cell. In 3, the form is a separate and much higher structure. In 3, the form lies over another that a wider search found at its site.", "r²SCAN": 298.1, "LAK": 312.5, "HSE06": 318.6}, {"member": "In:Ga:Zn = 2:1:2, cooled at 10 K/ps", "note": "Over 12 values, with a standard error of about 66.9. In 6, the form is shallow in r²SCAN, and may ionise in a larger cell. In 2, the form is a separate and much higher structure. In 3, the form lies over another that a wider search found at its site.", "r²SCAN": 335.5, "LAK": 349.8, "HSE06": 355.7}, {"member": "In:Ga:Zn = 2:1:3, cooled at 10 K/ps", "note": "Over 10 values, with a standard error of about 58.4. In 3, the form is a separate and much higher structure. In 6, the form is shallow in r²SCAN, and may ionise in a larger cell. In 2, the form relaxes to another structure in HSE06.", "r²SCAN": 235.1, "LAK": 238.5, "HSE06": 255.1}], "agreement": {"margin": 98.3, "all methods": {"on_each_member's_sign": {"agree": 5, "disagree": 0}, "on_each_pair's_order": {"agree": 3, "disagree": 0, "too_close_to_tell": 7}}, "LAK against r²SCAN": {"on_each_member's_sign": {"agree": 5, "disagree": 0}, "on_each_pair's_order": {"agree": 3, "disagree": 0, "too_close_to_tell": 7}, "mean_difference": 10.2, "mean_absolute_difference_as_percent_of_the_mean_size": 3.4, "mean_absolute_difference_in_changes_between_members_as_percent_of_their_mean_size": null}, "HSE06 against r²SCAN": {"on_each_member's_sign": {"agree": 5, "disagree": 0}, "on_each_pair's_order": {"agree": 3, "disagree": 0, "too_close_to_tell": 7}, "mean_difference": 19.2, "mean_absolute_difference_as_percent_of_the_mean_size": 6.4, "mean_absolute_difference_in_changes_between_members_as_percent_of_their_mean_size": null}}}, {"quantity": "the mean over a film of ¹H's isotropic coupling at an H that isn't a hydroxyl's at charge 0 (with one electron trapped on metals), in MHz", "methods_and_checks": ["Plane-wave PAW DFT in VASP 6.6.1, with the potentials In_d, Ga_d_GW, Zn, O and H, at 450 eV, in a periodic amorphous cell of about 72 metal atoms, made self-consistent at the one k-point (¼, ¼, ¼). Each run begins with a rough one in PBEsol, which in a charged cell gives a BRMIX warning, as it starts from neutral atoms. Every run is a single point at a structure that r²SCAN relaxed in our DFT code, in a cell that a learned potential had quenched. A defect's structure is a minimum from a search about one site. It needn't be the lowest there, nor its charge the stable one. The cell has one defect for about 100 O, and a uniform background cancels any charge. Its O are matched to the perfect film's by the least movement, which also names any vacant site, and a distance from the defect is from the nearest of that site and its H. r²SCAN and LAK are meta-GGAs, and HSE06 is a screened hybrid. A hyperfine coupling, as ESR or ENDOR sees it, is between the cell's one unpaired electron and a nucleus, with the atoms at rest, scalar relativity and no spin–orbit coupling. It has an isotropic (Fermi contact) part and a dipolar one, and its principal values include both. The core's polarisation is included for O, and left out for the metals. The nuclear g-factors are 5.586 for ¹H, −0.758 for ¹⁷O, 1.231 for ¹¹⁵In, 1.344 for ⁶⁹Ga and 0.350 for ⁶⁷Zn, from PySCF's table. An atom's spin is that within its own sphere, so the atoms' spins add up to less than one, and H's small sphere holds only about 37% of a neutral H atom's. The spread is the share of the atoms over which the spin lies, by the participation ratio of their spins' sizes. The pattern's standard deviation is that in field of all the ESR lines together, resolved splittings included, from the couplings of all the cell's In, Ga and H, taken as those isotopes, over all directions, at a g of 2 and in a much greater field. It isn't one line's width, and where one nucleus gives most of it, ESR may see separate lines. In, Ga and Zn count as bonded to O within 2.65, 2.35 and 2.5 Å, and to H within 2.45, 2.2 and 2.25, and H to O within 1.3. Such a form is almost never the stable one, and many sites have none. Of about 2,100, 99% lay over the mean of the two neighbouring charges in HSE06, and a neutral H atom by 1.7 to 3.2 eV. In eight small radicals in r²SCAN, each element's largest principal values were on average within 3% of those of PySCF with all electrons. In another, whose spin lies in a p orbital of O, r²SCAN's isotropic part there was 50% too large, and HSE06's 4%. At a Zn with spin in its d shell, the core's term that is left out can exceed the isotropic coupling. In six defects' cells in r²SCAN, four k-points moved the largest isotropic coupling by at most 3%, though in three the gap closed, so a larger cell, which wasn't tried, might not hold the electron so. LAK's and HSE06's values are at r²SCAN's structure, and would differ at their own. No second code has repeated a film. Against the largest principal values at ten nuclei, of interstitial Zn in ZnSe, H in CaF₂, muonium in MgO and the radicals ZnH, GaO and InO, HSE06's median miss was 5%, with eight within 30%, which passes our bars of 15% and three quarters. r²SCAN's was 5%, and LAK's 6%. But the only Ga and In among them, in GaO and InO, were 46 and 68% too small in HSE06, 30 and 44% in r²SCAN, and 10 and 12% in LAK. We found no measured coupling of a vacancy, or in a film. Sites with no such form, which can be most of them, give no value. Two sites that lead to one form count once, and a quantity is over those that have it in all its methods. The methods share their atoms, so they can agree on a difference that is only the sample's scatter."], "members": [{"member": "In:Ga:Zn = 2:1:0, cooled at 10 K/ps", "note": "Over 6 values, with a standard error of about 14. In 4, the form is shallow in r²SCAN, and may ionise in a larger cell. In 3, the form lies over another that a wider search found at its site. In 1, the form relaxes to another structure in HSE06. In 1, the form is a separate and much higher structure.", "r²SCAN": 52.0, "LAK": 45.0, "HSE06": 46.0}, {"member": "In:Ga:Zn = 2:1:1, cooled at 10 K/ps", "note": "Over 12 values, with a standard error of about 22. In 4, the form lies over another that a wider search found at its site. In 6, the form is shallow in r²SCAN, and may ionise in a larger cell. In 1, the form is a separate and much higher structure. In 1, the form relaxes to another structure in HSE06, and ionises.", "r²SCAN": 91.0, "LAK": 83.0, "HSE06": 82.0}, {"member": "In:Ga:Zn = 4:2:3, cooled at 10 K/ps", "note": "Over 12 values, with a standard error of about 28. In 9, the form is shallow in r²SCAN, and may ionise in a larger cell. In 3, the form is a separate and much higher structure. In 3, the form lies over another that a wider search found at its site.", "r²SCAN": 110.0, "LAK": 102.0, "HSE06": 101.0}, {"member": "In:Ga:Zn = 2:1:2, cooled at 10 K/ps", "note": "Over 12 values, with a standard error of about 11. In 6, the form is shallow in r²SCAN, and may ionise in a larger cell. In 2, the form is a separate and much higher structure. In 3, the form lies over another that a wider search found at its site.", "r²SCAN": 51.0, "LAK": 49.0, "HSE06": 45.0}, {"member": "In:Ga:Zn = 2:1:3, cooled at 10 K/ps", "note": "Over 10 values, with a standard error of about 13. In 3, the form is a separate and much higher structure. In 6, the form is shallow in r²SCAN, and may ionise in a larger cell. In 2, the form relaxes to another structure in HSE06.", "r²SCAN": 52.0, "LAK": 48.0, "HSE06": 46.0}], "agreement": {"margin": 40.0, "all methods": {"on_each_member's_sign": {"agree": 5, "disagree": 0}, "on_each_pair's_order": {"agree": 3, "disagree": 0, "too_close_to_tell": 7}}, "LAK against r²SCAN": {"on_each_member's_sign": {"agree": 5, "disagree": 0}, "on_each_pair's_order": {"agree": 3, "disagree": 0, "too_close_to_tell": 7}, "mean_difference": -5.8, "mean_absolute_difference_as_percent_of_the_mean_size": 8.1, "mean_absolute_difference_in_changes_between_members_as_percent_of_their_mean_size": null}, "HSE06 against r²SCAN": {"on_each_member's_sign": {"agree": 5, "disagree": 0}, "on_each_pair's_order": {"agree": 3, "disagree": 0, "too_close_to_tell": 7}, "mean_difference": -7.2, "mean_absolute_difference_as_percent_of_the_mean_size": 10.1, "mean_absolute_difference_in_changes_between_members_as_percent_of_their_mean_size": null}}}, {"quantity": "the mean over a film of ¹¹⁵In's isotropic coupling at the metal with the most spin at charge 0 (with one electron trapped on metals), in MHz", "methods_and_checks": ["Plane-wave PAW DFT in VASP 6.6.1, with the potentials In_d, Ga_d_GW, Zn, O and H, at 450 eV, in a periodic amorphous cell of about 72 metal atoms, made self-consistent at the one k-point (¼, ¼, ¼). Each run begins with a rough one in PBEsol, which in a charged cell gives a BRMIX warning, as it starts from neutral atoms. Every run is a single point at a structure that r²SCAN relaxed in our DFT code, in a cell that a learned potential had quenched. A defect's structure is a minimum from a search about one site. It needn't be the lowest there, nor its charge the stable one. The cell has one defect for about 100 O, and a uniform background cancels any charge. Its O are matched to the perfect film's by the least movement, which also names any vacant site, and a distance from the defect is from the nearest of that site and its H. r²SCAN and LAK are meta-GGAs, and HSE06 is a screened hybrid. A hyperfine coupling, as ESR or ENDOR sees it, is between the cell's one unpaired electron and a nucleus, with the atoms at rest, scalar relativity and no spin–orbit coupling. It has an isotropic (Fermi contact) part and a dipolar one, and its principal values include both. The core's polarisation is included for O, and left out for the metals. The nuclear g-factors are 5.586 for ¹H, −0.758 for ¹⁷O, 1.231 for ¹¹⁵In, 1.344 for ⁶⁹Ga and 0.350 for ⁶⁷Zn, from PySCF's table. An atom's spin is that within its own sphere, so the atoms' spins add up to less than one, and H's small sphere holds only about 37% of a neutral H atom's. The spread is the share of the atoms over which the spin lies, by the participation ratio of their spins' sizes. The pattern's standard deviation is that in field of all the ESR lines together, resolved splittings included, from the couplings of all the cell's In, Ga and H, taken as those isotopes, over all directions, at a g of 2 and in a much greater field. It isn't one line's width, and where one nucleus gives most of it, ESR may see separate lines. In, Ga and Zn count as bonded to O within 2.65, 2.35 and 2.5 Å, and to H within 2.45, 2.2 and 2.25, and H to O within 1.3. Such a form is almost never the stable one, and many sites have none. Of about 2,100, 99% lay over the mean of the two neighbouring charges in HSE06, and a neutral H atom by 1.7 to 3.2 eV. In eight small radicals in r²SCAN, each element's largest principal values were on average within 3% of those of PySCF with all electrons. In another, whose spin lies in a p orbital of O, r²SCAN's isotropic part there was 50% too large, and HSE06's 4%. At a Zn with spin in its d shell, the core's term that is left out can exceed the isotropic coupling. In six defects' cells in r²SCAN, four k-points moved the largest isotropic coupling by at most 3%, though in three the gap closed, so a larger cell, which wasn't tried, might not hold the electron so. LAK's and HSE06's values are at r²SCAN's structure, and would differ at their own. No second code has repeated a film. Against the largest principal values at ten nuclei, of interstitial Zn in ZnSe, H in CaF₂, muonium in MgO and the radicals ZnH, GaO and InO, HSE06's median miss was 5%, with eight within 30%, which passes our bars of 15% and three quarters. r²SCAN's was 5%, and LAK's 6%. But the only Ga and In among them, in GaO and InO, were 46 and 68% too small in HSE06, 30 and 44% in r²SCAN, and 10 and 12% in LAK. We found no measured coupling of a vacancy, or in a film. Sites with no such form, which can be most of them, give no value. Two sites that lead to one form count once, and a quantity is over those that have it in all its methods. The methods share their atoms, so they can agree on a difference that is only the sample's scatter."], "members": [{"member": "In:Ga:Zn = 2:1:0, cooled at 10 K/ps", "note": "Over 5 values, with a standard error of about 477. In 3, the form is shallow in r²SCAN, and may ionise in a larger cell. In 3, the form lies over another that a wider search found at its site. In 1, the form relaxes to another structure in HSE06. In 1, the form is a separate and much higher structure.", "r²SCAN": 4141.0, "LAK": 4284.0, "HSE06": 4382.0}, {"member": "In:Ga:Zn = 2:1:1, cooled at 10 K/ps", "note": "Over 7 values, with a standard error of about 831. In 2, the form lies over another that a wider search found at its site. In 5, the form is shallow in r²SCAN, and may ionise in a larger cell.", "r²SCAN": 3488.0, "LAK": 3606.0, "HSE06": 3699.0}, {"member": "In:Ga:Zn = 4:2:3, cooled at 10 K/ps", "note": "Over 8 values, with a standard error of about 595. In 5, the form is shallow in r²SCAN, and may ionise in a larger cell. In 1, the form is a separate and much higher structure. In 3, the form lies over another that a wider search found at its site.", "r²SCAN": 3849.0, "LAK": 4058.0, "HSE06": 4129.0}, {"member": "In:Ga:Zn = 2:1:2, cooled at 10 K/ps", "note": "Over 8 values, with a standard error of about 668. In 3, the form is shallow in r²SCAN, and may ionise in a larger cell. In 2, the form lies over another that a wider search found at its site. In 1, the form is a separate and much higher structure.", "r²SCAN": 4352.0, "LAK": 4522.0, "HSE06": 4622.0}, {"member": "In:Ga:Zn = 2:1:3, cooled at 10 K/ps", "note": "Over 6 values, with a standard error of about 584. In 4, the form is shallow in r²SCAN, and may ionise in a larger cell. In 1, the form is a separate and much higher structure. In 2, the form relaxes to another structure in HSE06.", "r²SCAN": 3223.0, "LAK": 3302.0, "HSE06": 3528.0}], "agreement": {"margin": 1175.0, "all methods": {"on_each_member's_sign": {"agree": 5, "disagree": 0}, "on_each_pair's_order": {"agree": 0, "disagree": 0}}, "LAK against r²SCAN": {"on_each_member's_sign": {"agree": 5, "disagree": 0}, "on_each_pair's_order": {"agree": 0, "disagree": 0}, "mean_difference": 144.0, "mean_absolute_difference_as_percent_of_the_mean_size": 3.8, "mean_absolute_difference_in_changes_between_members_as_percent_of_their_mean_size": null}, "HSE06 against r²SCAN": {"on_each_member's_sign": {"agree": 5, "disagree": 0}, "on_each_pair's_order": {"agree": 0, "disagree": 0}, "mean_difference": 261.0, "mean_absolute_difference_as_percent_of_the_mean_size": 6.9, "mean_absolute_difference_in_changes_between_members_as_percent_of_their_mean_size": null}}}, {"quantity": "the mean over a film of ⁶⁹Ga's isotropic coupling at the metal with the most spin at charge 0 (with one electron trapped on metals), in MHz", "methods_and_checks": ["Plane-wave PAW DFT in VASP 6.6.1, with the potentials In_d, Ga_d_GW, Zn, O and H, at 450 eV, in a periodic amorphous cell of about 72 metal atoms, made self-consistent at the one k-point (¼, ¼, ¼). Each run begins with a rough one in PBEsol, which in a charged cell gives a BRMIX warning, as it starts from neutral atoms. Every run is a single point at a structure that r²SCAN relaxed in our DFT code, in a cell that a learned potential had quenched. A defect's structure is a minimum from a search about one site. It needn't be the lowest there, nor its charge the stable one. The cell has one defect for about 100 O, and a uniform background cancels any charge. Its O are matched to the perfect film's by the least movement, which also names any vacant site, and a distance from the defect is from the nearest of that site and its H. r²SCAN and LAK are meta-GGAs, and HSE06 is a screened hybrid. A hyperfine coupling, as ESR or ENDOR sees it, is between the cell's one unpaired electron and a nucleus, with the atoms at rest, scalar relativity and no spin–orbit coupling. It has an isotropic (Fermi contact) part and a dipolar one, and its principal values include both. The core's polarisation is included for O, and left out for the metals. The nuclear g-factors are 5.586 for ¹H, −0.758 for ¹⁷O, 1.231 for ¹¹⁵In, 1.344 for ⁶⁹Ga and 0.350 for ⁶⁷Zn, from PySCF's table. An atom's spin is that within its own sphere, so the atoms' spins add up to less than one, and H's small sphere holds only about 37% of a neutral H atom's. The spread is the share of the atoms over which the spin lies, by the participation ratio of their spins' sizes. The pattern's standard deviation is that in field of all the ESR lines together, resolved splittings included, from the couplings of all the cell's In, Ga and H, taken as those isotopes, over all directions, at a g of 2 and in a much greater field. It isn't one line's width, and where one nucleus gives most of it, ESR may see separate lines. In, Ga and Zn count as bonded to O within 2.65, 2.35 and 2.5 Å, and to H within 2.45, 2.2 and 2.25, and H to O within 1.3. Such a form is almost never the stable one, and many sites have none. Of about 2,100, 99% lay over the mean of the two neighbouring charges in HSE06, and a neutral H atom by 1.7 to 3.2 eV. In eight small radicals in r²SCAN, each element's largest principal values were on average within 3% of those of PySCF with all electrons. In another, whose spin lies in a p orbital of O, r²SCAN's isotropic part there was 50% too large, and HSE06's 4%. At a Zn with spin in its d shell, the core's term that is left out can exceed the isotropic coupling. In six defects' cells in r²SCAN, four k-points moved the largest isotropic coupling by at most 3%, though in three the gap closed, so a larger cell, which wasn't tried, might not hold the electron so. LAK's and HSE06's values are at r²SCAN's structure, and would differ at their own. No second code has repeated a film. Against the largest principal values at ten nuclei, of interstitial Zn in ZnSe, H in CaF₂, muonium in MgO and the radicals ZnH, GaO and InO, HSE06's median miss was 5%, with eight within 30%, which passes our bars of 15% and three quarters. r²SCAN's was 5%, and LAK's 6%. But the only Ga and In among them, in GaO and InO, were 46 and 68% too small in HSE06, 30 and 44% in r²SCAN, and 10 and 12% in LAK. We found no measured coupling of a vacancy, or in a film. Sites with no such form, which can be most of them, give no value. Two sites that lead to one form count once, and a quantity is over those that have it in all its methods. The methods share their atoms, so they can agree on a difference that is only the sample's scatter."], "members": [{"member": "In:Ga:Zn = 2:1:1, cooled at 10 K/ps", "note": "Over 5 values, with a standard error of about 341. In 2, the form lies over another that a wider search found at its site. In 1, the form is shallow in r²SCAN, and may ionise in a larger cell. In 1, the form is a separate and much higher structure. In 1, the form relaxes to another structure in HSE06, and ionises."}, {"member": "In:Ga:Zn = 2:1:2, cooled at 10 K/ps", "note": "Over 4 values, with a standard error of about 468. In 3, the form is shallow in r²SCAN, and may ionise in a larger cell. In 1, the form is a separate and much higher structure. In 1, the form lies over another that a wider search found at its site.", "r²SCAN": 2586.0, "LAK": 2819.0, "HSE06": 2731.0}]}]}